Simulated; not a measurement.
{"formula": "Mg2Cu3Au4", "space_group": "C2/m", "property": "plasma frequency and Fermi velocity", "method": {"name": "r²SCAN", "program": "Our DFT code and BoltzTraP2 26.3.1", "known_error": "In our tests on 28 metals, its plasma frequencies missed the measured ones by 13% in the median and were mostly too high, most of all in the magnets Fe and FeSn, at 1.7 and 2.6 times the measured."}, "notes": ["BoltzTraP2 interpolated the bands from 8938 irreducible k-points. The sums over the Fermi surface are at 300 K, without spin–orbit coupling. The plasma frequency is Drude's, unscreened. All electrons are taken to have one mean free path λ, which isn't calculated. Correlations that make electrons heavier are left out."], "structure": {"cell": {"a": 8.622, "b": 4.045, "c": 8.298, "beta": 107.05}, "sites": [["Mg", "4i", 0.3176, 0, 0.7702], ["Cu", "2a", 0, 0, 0], ["Cu", "4i", 0.3466, 0, 0.4497], ["Au", "4i", 0.0237, 0, 0.3384], ["Au", "4i", 0.3408, 0, 0.112]], "relaxed_in": "r²SCAN", "starting_structure": "a calculated one from the Alexandria database"}, "values": {"plasma_frequency_eV": 7.07, "rms_fermi_velocity_1e5_m_per_s": 10.9, "resistivity_times_mean_free_path_1e-16_ohm_m2": 11.1, "lowest_plasma_frequency_eV": 6.66, "highest_plasma_frequency_eV": 7.49, "resistivity_times_mean_free_path_along_best_axis_1e-16_ohm_m2": 9.94, "resistivity_times_mean_free_path_along_worst_axis_1e-16_ohm_m2": 12.1}, "ground_state": {"method": "r²SCAN", "program": "our DFT code", "energy_above_hull_meV_per_atom": 39, "magnetic_order": "none"}, "repeats": [{"of": "a sum over the Fermi surface", "report": ["Fermi surface at 300 K, on the structure that our DFT code relaxed, by BoltzTraP2 on VASP's bands in r²SCAN without spin–orbit coupling.", "The plasma frequency is 7.41 eV at 12° from a, 6.99 along b and 6.53 at 12° from the normal to the ab plane, with a root mean square of 6.99. The root-mean-square velocity is 10.8 × 10⁵ m/s. On its own k-mesh and at 300 K, this sum has 0.25 states per eV and atom at the Fermi level.", "With one mean free path for all electrons, the resistivity times that path is 10.0 × 10⁻¹⁶ Ω m² at 13° from a, 11.5 along b and 12.5 at 13° from the normal to the ab plane, with a harmonic mean of 11.2.", "Each run chooses its own uniform k-mesh, which here has 11,264 points, so part of any difference from another run may be the mesh's."], "run_times": {"this_calculation": ["BoltzTraP2, band interpolation and Boltzmann transport, 4 runs (9 atoms, 5 bands): from 10 s (164 irreducible k-points) to 45 s (2,921 irreducible k-points) on 4 vCPUs (AMD EPYC), summing to 80 s."]}}], "notes_on_the_results": {"notes": ["The plasma frequency is 7.49 eV at 16° from a, 7.03 along b and 6.66 at 16° from the normal to the ab plane, with a root mean square of 7.07. On their own k-mesh, these sums have 0.25 states per eV and atom at the Fermi level.", "The resistivity times λ is 9.94 × 10⁻¹⁶ Ω m² at 16° from a, 11.4 along b and 12.1 at 16° from the normal to the ab plane, with a harmonic mean of 11.1."]}, "run_times": {"this_property": ["Our DFT code, r²SCAN single point with band energies, 20 runs (9 atoms, 320 k-points): from 12 s (bands at 320 k-points) to 32 s (bands at 418 k-points) on 16 vCPUs (AMD EPYC), summing to 6.8 min.", "BoltzTraP2, band interpolation and Boltzmann transport, 4 runs (9 atoms, 5 bands): from 16 s (418 irreducible k-points) to 52 s (2,921 irreducible k-points) on 4 vCPUs (AMD EPYC), summing to 1.8 min.", "BoltzTraP2, band interpolation and Boltzmann transport (9 atoms, 5 bands, 8,938 irreducible k-points): 4.1 min on 32 vCPUs (AMD EPYC).", "Together these used 4.1 vCPU-hours."]}}